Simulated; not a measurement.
{"material": "amorphous SiO₂/largely crystalline HfO₂ with an oxide layer of 75% Zr and 25% Pb", "family": "dipole layers between amorphous silica and largely crystalline hafnia", "design": {"dopant": "Zr", "codopant": "Pb", "share": 25}, "added_cations_1e14_per_cm2": {"Pb": 1.81, "Zr": 5.44}, "method": "Learned potentials made this structure. NEP89 quenched the two films, and PET-MAD relaxed them, and then, with every mass set to 25 u, melted the middle of the stack at 5000 K, held it at 3200 K for 4.5 ps, cooled it to 1400 K in 9 ps and then to 100 K, and relaxed it. r²SCAN at 500 eV (PAW, Γ point, dipole correction) then relaxed it for up to 12 steps, towards 0.12 eV/Å. Atoms tagged 0 stayed where the potentials put them, and those tagged 2 moved as one body. The undoped stacks' and crystalline oxides' values were calculated beforehand in the DFT code, with the same PAW files. A threshold shift is the vacuum step of a blank, which is the same stack with a layer of HfO₂, less this stack's.", "check_against_measurements": "This method missed its check: for six elements, differences between mean shifts were 0.32 V off, where 0.25 was allowed and predicting no change gives 0.44. That supports a large change's direction, and not its size. The other quantities are unchecked. No measured shift was compared for Pb. No measured shift was compared for Zr.", "limits": "There is no silicon channel, gate metal or fixed charge, and the layer was put at the interface by hand. The potentials have no explicit long-range electrostatics. PET-MAD's energies favour large dipoles more than r²SCAN's do, so it probably exaggerates differences between layers. The slab's free faces can set its gap. The melt's height is fixed by an assumed volume for each oxide, which the added thickness mostly repeats.", "note": "This is one small glass. Its step scatters from glass to glass by 0.6 to 1.2 V, depending on the layer, so only the mean of many is a prediction. A state's shares are as the DFT code divides it among the atoms, and another division would give other shares.", "zero_of_the_shifts": "The blank only adds HfO₂ to HfO₂, which should shift nothing, yet its vacuum step lies 0.26 ± 0.05 V from that of the stack with no layer, for an unknown cause. So the zero of these shifts is unsure by about that much, and those from the blank were mostly more negative than the measured ones. This layer's mean shift is negative from the blank and positive from the stack with no layer, so the calculation doesn't show which way it moves a threshold.", "threshold_shift_of_all_cells_V": {"mean": -0.246, "standard_error": 0.059, "cells": 128, "mean_from_the_stack_with_no_layer": 0.019}, "r2SCAN": {"vacuum_step_hafnia_less_silica_eV": -1.244, "slab_gap_eV": 4.479, "highest_filled_state_shares": {"Si": 0.01, "O": 0.88, "Hf": 0.02, "Pb": 0.08, "Zr": 0.01}, "lowest_empty_state_shares": {"Si": 0.0, "O": 0.39, "Hf": 0.35, "Pb": 0.03, "Zr": 0.23}, "threshold_shift_V": -0.898, "largest_force_left_eV_per_angstrom": 0.066, "dopants": {"Pb": {"effective_coordination_number": 3.53, "oxygen_bond_angstrom": 2.407, "share_of_its_oxygens_on_Si": 0.43, "share_of_its_oxygens_on_Hf": 0.43}, "Zr": {"effective_coordination_number": 4.95, "oxygen_bond_angstrom": 2.056, "share_of_its_oxygens_on_Si": 0.27, "share_of_its_oxygens_on_Hf": 0.65}}, "Si_O_Si_bridges": 44, "oxygens_on_one_Si": 8, "O_O_bonds": 0}, "structure_from_the_learned_potentials": {"cell_angstrom": [10.5, 10.5, 29.0], "elements": "Si Si O O O Si O Si Si O O Si O O Si O O O O O O Si O O Si Si Si Si O O O Si O O O O Si O Si O O O O O Si O O O Si O O Si O Si O O Si O O O Si O Si O O O O O Si O Si O Hf O Hf O O O O O O O O O Hf Hf Hf Hf O O O O O O O Hf Hf Hf O O O O O Hf Hf O O O O Hf O Hf O O O Hf O Hf Hf O Hf O O Hf O O O O Hf Hf Hf O Hf O O O O O Hf O Hf O O O O O O O Pb Zr O Zr O Pb O O O O O Zr Zr Zr O O Zr O", "tags": "1101001110111000010010110100001001100010000000110111110001011111001110111111111111212121212221121122212222212222121221221212122121211121211112221111111111111111111111", "positions_angstrom": [[9.062, 6.598, 11.845], [5.762, 7.563, 9.434], [6.332, 1.3, 5.115], [6.6, 3.328, 13.441], [5.314, 8.679, 8.322], [4.929, 1.329, 5.968], [4.737, 1.927, 11.85], [8.023, 4.105, 10.534], [1.331, 9.858, 11.196], [9.841, 3.925, 6.842], [6.627, 3.364, 10.832], [9.166, 10.44, 12.674], [0.922, 2.364, 11.481], [1.359, 10.039, 5.361], [8.41, 9.022, 7.309], [3.289, 8.158, 5.542], [5.456, 6.79, 6.338], [7.997, 5.65, 11.05], [3.045, 9.826, 7.554], [9.927, 9.384, 6.88], [4.542, 6.619, 9.96], [8.284, 3.799, 7.303], [2.878, 2.034, 9.916], [0.18, 9.912, 12.34], [10.483, 0.13, 6.006], [1.516, 6.685, 11.182], [7.74, 1.018, 5.889], [6.879, 6.454, 7.032], [4.402, 2.863, 6.048], [0.426, 1.409, 6.876], [0.867, 0.32, 9.922], [3.821, 6.833, 6.321], [3.861, 0.31, 5.278], [0.616, 3.438, 13.774], [8.789, 6.781, 13.424], [8.003, 7.577, 6.704], [0.567, 2.962, 7.268], [3.082, 6.84, 7.799], [1.256, 1.931, 9.964], [7.867, 2.301, 6.876], [8.279, 9.181, 8.901], [9.19, 0.723, 5.135], [6.716, 6.516, 8.652], [3.444, 5.372, 5.694], [4.472, 10.071, 8.328], [1.948, 3.514, 6.694], [9.427, 1.499, 13.165], [4.483, 0.025, 9.878], [2.856, 9.693, 5.924], [0.055, 6.076, 11.482], [9.185, 3.512, 11.551], [3.444, 5.835, 9.008], [6.498, 8.364, 10.631], [10.262, 2.752, 12.505], [8.104, 3.951, 8.895], [0.556, 2.949, 8.886], [3.469, 4.04, 6.644], [1.558, 8.286, 10.795], [7.447, 10.14, 6.671], [9.035, 8.032, 11.11], [5.649, 3.288, 12.121], [2.715, 0.072, 11.735], [1.808, 2.872, 14.878], [2.303, 6.453, 12.573], [3.98, 4.497, 8.149], [5.157, 0.792, 7.502], [4.76, 4.634, 12.238], [8.223, 10.417, 11.316], [3.751, 1.05, 10.907], [7.414, 4.981, 6.608], [7.979, 9.045, 10.473], [2.162, 5.744, 9.994], [7.464, 6.289, 19.811], [0.429, 10.199, 17.988], [7.548, 1.006, 19.758], [2.19, 5.195, 19.899], [7.516, 10.125, 18.171], [9.255, 7.717, 20.198], [7.296, 4.97, 18.159], [7.161, 5.917, 15.393], [5.658, 2.428, 20.212], [9.298, 10.412, 19.916], [2.274, 9.451, 23.877], [5.786, 10.433, 20.016], [2.272, 2.767, 22.351], [4.19, 8.727, 15.272], [5.771, 8.016, 22.357], [5.861, 8.942, 18.572], [4.022, 6.613, 21.871], [5.764, 7.744, 20.261], [9.274, 9.447, 23.882], [7.522, 9.135, 22.064], [2.271, 1.391, 23.824], [7.471, 2.439, 18.334], [3.999, 4.806, 18.212], [4.024, 0.102, 23.449], [5.738, 3.661, 18.626], [0.466, 6.351, 19.75], [2.272, 6.641, 23.826], [0.522, 9.134, 22.061], [0.525, 6.614, 21.87], [4.137, 6.266, 15.274], [0.522, 3.884, 22.058], [5.772, 2.768, 22.351], [7.523, 0.1, 23.45], [2.27, 4.2, 23.878], [7.521, 6.615, 21.871], [0.379, 2.416, 18.185], [4.021, 1.364, 21.867], [7.523, 5.351, 23.45], [0.525, 1.363, 21.866], [9.273, 2.767, 22.351], [9.21, 5.183, 19.934], [5.774, 4.196, 23.88], [7.484, 7.586, 18.307], [4.022, 5.351, 23.452], [7.524, 1.363, 21.867], [5.557, 6.104, 16.615], [0.523, 5.35, 23.449], [9.273, 6.638, 23.824], [0.478, 1.07, 19.713], [4.023, 3.885, 22.063], [2.4, 7.736, 20.01], [9.273, 8.017, 22.355], [2.2, 10.476, 19.835], [4.026, 9.137, 22.06], [9.272, 1.387, 23.82], [5.718, 5.148, 20.09], [2.274, 8.017, 22.354], [2.113, 8.997, 18.264], [0.523, 0.102, 23.447], [0.414, 4.988, 18.119], [3.999, 6.284, 19.767], [4.167, 2.172, 17.934], [5.772, 9.445, 23.885], [6.599, 1.858, 15.662], [9.273, 4.198, 23.878], [2.33, 2.503, 20.033], [4.004, 0.964, 19.69], [9.114, 3.72, 16.248], [9.202, 8.861, 18.411], [5.774, 1.385, 23.818], [7.523, 3.885, 22.061], [5.77, 6.636, 23.826], [8.44, 9.615, 13.848], [1.751, 3.926, 16.158], [4.364, 0.138, 15.229], [6.016, 8.239, 16.052], [0.154, 5.487, 15.837], [2.141, 3.779, 18.382], [1.403, 1.398, 15.36], [7.284, 3.686, 15.285], [2.57, 8.53, 16.39], [9.956, 0.952, 16.132], [4.065, 9.898, 18.244], [3.392, 2.879, 14.505], [4.561, 8.084, 13.414], [0.466, 7.664, 18.262], [5.586, 4.021, 16.401], [4.085, 6.191, 13.256], [7.93, 7.945, 14.93], [4.652, 1.938, 15.833], [4.636, 7.258, 18.074], [9.268, 2.468, 20.2], [9.152, 3.713, 18.475], [9.115, 8.39, 16.342]]}, "structure_after_r2SCAN": {"cell_angstrom": [10.5, 10.5, 29.0], "elements": "Si Si O O O Si O Si Si O O Si O O Si O O O O O O Si O O Si Si Si Si O O O Si O O O O Si O Si O O O O O Si O O O Si O O Si O Si O O Si O O O Si O Si O O O O O Si O Si O Hf O Hf O O O O O O O O O Hf Hf Hf Hf O O O O O O O Hf Hf Hf O O O O O Hf Hf O O O O Hf O Hf O O O Hf O Hf Hf O Hf O O Hf O O O O Hf Hf Hf O Hf O O O O O Hf O Hf O O O O O O O Pb Zr O Zr O Pb O O O O O Zr Zr Zr O O Zr O", "tags": "1101001110111000010010110100001001100010000000110111110001011111001110111111111111212121212221121122212222212222121221221212122121211121211112221111111111111111111111", "positions_angstrom": [[8.881, 6.46, 11.744], [5.704, 7.529, 9.415], [6.332, 1.3, 5.115], [6.4, 3.352, 13.172], [5.314, 8.679, 8.322], [4.929, 1.329, 5.968], [4.624, 1.722, 11.85], [7.814, 4.013, 10.481], [1.142, 9.754, 11.103], [9.841, 3.925, 6.842], [6.422, 3.214, 10.608], [8.984, 10.313, 12.601], [0.695, 2.226, 11.441], [1.359, 10.039, 5.361], [8.41, 9.022, 7.309], [3.289, 8.158, 5.542], [5.456, 6.79, 6.338], [7.742, 5.543, 11.03], [3.045, 9.826, 7.554], [9.927, 9.384, 6.88], [4.486, 6.589, 9.954], [8.284, 3.799, 7.303], [2.758, 1.93, 9.962], [0.011, 9.822, 12.267], [10.483, 0.13, 6.006], [1.304, 6.597, 11.047], [7.74, 1.018, 5.889], [6.879, 6.454, 7.032], [4.402, 2.863, 6.048], [0.426, 1.409, 6.876], [0.731, 0.247, 9.839], [3.821, 6.833, 6.321], [3.861, 0.31, 5.278], [0.302, 3.375, 13.654], [8.616, 6.578, 13.328], [8.003, 7.577, 6.704], [0.567, 2.962, 7.268], [3.082, 6.84, 7.799], [1.138, 1.85, 9.942], [7.867, 2.301, 6.876], [8.279, 9.181, 8.901], [9.19, 0.723, 5.135], [6.716, 6.516, 8.652], [3.444, 5.372, 5.694], [4.472, 10.071, 8.328], [1.948, 3.514, 6.694], [9.2, 1.371, 13.112], [4.414, -0.048, 9.878], [2.856, 9.693, 5.924], [-0.15, 5.932, 11.281], [8.938, 3.392, 11.495], [3.396, 5.808, 8.995], [6.404, 8.332, 10.623], [10.002, 2.625, 12.416], [8.104, 3.951, 8.895], [0.556, 2.949, 8.886], [3.469, 4.04, 6.644], [1.316, 8.191, 10.655], [7.447, 10.14, 6.671], [8.88, 7.932, 11.093], [5.432, 3.152, 11.893], [2.552, -0.107, 11.666], [1.499, 2.728, 14.665], [2.06, 6.406, 12.46], [3.98, 4.497, 8.149], [5.157, 0.792, 7.502], [4.427, 4.41, 11.866], [8.096, 10.376, 11.229], [3.607, 0.896, 10.906], [7.414, 4.981, 6.608], [7.88, 8.987, 10.434], [2.066, 5.693, 9.905], [7.003, 5.9, 19.456], [-0.016, 9.803, 17.646], [7.089, 0.626, 19.386], [1.732, 4.792, 19.601], [7.078, 9.745, 17.822], [8.792, 7.315, 19.837], [6.85, 4.595, 17.795], [6.7, 5.69, 15.078], [5.204, 2.024, 19.855], [8.845, 10.017, 19.574], [1.803, 9.019, 23.516], [5.328, 10.045, 19.644], [1.801, 2.335, 21.991], [3.789, 8.451, 14.985], [5.3, 7.584, 21.996], [5.402, 8.569, 18.2], [3.551, 6.18, 21.51], [5.296, 7.342, 19.898], [8.803, 9.015, 23.521], [7.051, 8.702, 21.704], [1.8, 0.959, 23.463], [7.018, 2.066, 17.959], [3.546, 4.427, 17.927], [3.553, -0.33, 23.088], [5.283, 3.284, 18.292], [0.02, 5.957, 19.408], [1.802, 6.209, 23.466], [0.052, 8.702, 21.7], [0.054, 6.181, 21.509], [3.734, 6.013, 14.976], [0.051, 3.452, 21.698], [5.301, 2.336, 21.991], [7.052, -0.332, 23.089], [1.799, 3.767, 23.517], [7.05, 6.182, 21.51], [-0.066, 2.023, 17.836], [3.55, 0.931, 21.507], [7.052, 4.919, 23.089], [0.054, 0.93, 21.505], [8.802, 2.335, 21.99], [8.741, 4.788, 19.604], [5.303, 3.764, 23.52], [7.014, 7.195, 17.952], [3.551, 4.919, 23.091], [7.053, 0.931, 21.506], [5.13, 5.79, 16.33], [0.052, 4.918, 23.088], [8.802, 6.206, 23.463], [0.035, 0.66, 19.363], [3.552, 3.453, 21.702], [1.92, 7.326, 19.665], [8.802, 7.585, 21.995], [1.751, 10.059, 19.475], [3.555, 8.705, 21.699], [8.802, 0.955, 23.459], [5.277, 4.751, 19.747], [1.803, 7.585, 21.993], [1.663, 8.595, 17.902], [0.052, -0.33, 23.087], [-0.036, 4.599, 17.832], [3.541, 5.893, 19.43], [3.736, 1.81, 17.585], [5.301, 9.013, 23.525], [6.153, 1.597, 15.214], [8.802, 3.765, 23.518], [1.871, 2.077, 19.697], [3.547, 0.568, 19.32], [8.743, 3.456, 15.959], [8.752, 8.483, 18.089], [5.303, 0.953, 23.458], [7.052, 3.453, 21.701], [5.299, 6.204, 23.466], [8.21, 9.435, 13.7], [1.468, 3.733, 15.959], [3.895, -0.142, 14.869], [5.563, 8.018, 15.869], [-0.2, 5.34, 15.582], [1.706, 3.407, 18.078], [1.119, 1.242, 15.126], [6.903, 3.438, 15.067], [2.103, 8.195, 16.01], [9.641, 0.731, 15.836], [3.606, 9.533, 17.863], [3.042, 2.732, 14.172], [4.502, 7.803, 13.192], [0.017, 7.254, 17.892], [5.132, 3.725, 16.091], [3.873, 5.965, 12.977], [7.494, 7.719, 14.65], [4.217, 1.658, 15.466], [4.118, 6.906, 17.742], [8.806, 2.061, 19.839], [8.711, 3.347, 18.144], [8.688, 7.997, 16.052]]}, "run_times": ["melt and quench of 2 cells with the learned potential PET-MAD, 64 runs (166 atoms): 2,293 to 5,320 s each on 4 vCPUs (AMD EPYC, Intel Xeon).", "r²SCAN relaxation, 128 runs (166 atoms): 128 to 1,080 s each on 16 vCPUs (AMD EPYC, Intel Xeon).", "HSE06 single point, 4 runs (166 atoms): 468 to 737 s each on 16 vCPUs (AMD EPYC, Intel Xeon)."]}